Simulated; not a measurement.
{"formula": "La5Cu2Au", "space_group": "I4/mcm", "property": "Bader charges", "method": {"name": "r²SCAN, with Bader's analysis of the density", "program": "our DFT code", "known_error": "In our tests on over 100 crystals, our DFT code's and VASP's mean charges of an element differed by 0.01 e in the median, and by about 0.3 e at most, in perchlorates, where our DFT code's match a calculation with all the electrons."}, "notes": ["Sites are numbered by element in the order of the structure's list, and are given only where an element's atoms differ by 0.05 e or more.", "A Bader charge is not an oxidation state: in a salt it's usually smaller, and in an alloy it also counts how the atoms share the space.", "Our own script averages the atoms' charges, and gives any maximum of the density on a bond between two like atoms of a non-metal or metalloid to those atoms.", "Electrons between the atoms, as in an electride, count as an atom's unless the density has a maximum there.", "The values leave out spin–orbit coupling."], "caution": "The crystal's structure or ground state is in some doubt; see the notes after the results.", "structure": {"cell": {"a": 7.489, "c": 16.144}, "sites": [["La", "4c", 0, 0, 0], ["La", "16l", 0.1676, 0.6676, 0.1483], ["Cu", "8h", 0.3826, 0.8826, 0], ["Au", "4a", 0, 0, 0.25]], "relaxed_in": "r²SCAN", "starting_structure": "a calculated one from the Alexandria database"}, "values": {"mean_charges_e": {"La": 0.93, "Cu": -1.3, "Au": -2.06}, "charges_of_unlike_sites_e": {"La1": 0.88, "La2": 0.94}, "mean_basin_volumes_Å3": {"La": 28.0, "Cu": 25.0, "Au": 36.4}}, "ground_state": {"method": "r²SCAN", "program": "our DFT code", "energy_above_hull_meV_per_atom": 47, "magnetic_order": "ferromagnetic", "kind_of_order_is_decided_in_this_method": false}, "notes_on_the_results": {"notes": ["The remaining notes are on the crystal's structure and ground state.", "The magnetic order is undecided, since the lowest states are too close to rank with confidence. DFT often gives a metal weak moments that the real one lacks, so this one's may not be real."]}, "run_times": {"this_property": ["Our DFT code, r²SCAN single point with Bader charges (16 atoms, 200 k-points, spin-polarised): 85 s on 16 vCPUs (Intel Xeon)."]}}